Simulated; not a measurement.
{"formula": "Sr2RuRhSi2", "space_group": "P-4m2", "property": "Bader charges", "method": {"name": "r²SCAN, with Bader's analysis of the density", "program": "our DFT code", "known_error": "In our tests on over 100 crystals, our DFT code's and VASP's mean charges of an element differed by 0.01 e in the median, and by about 0.3 e at most, in perchlorates, where our DFT code's match a calculation with all the electrons."}, "notes": ["A Bader charge is not an oxidation state: in a salt it's usually smaller, and in an alloy it also counts how the atoms share the space.", "Our own script averages the atoms' charges, and gives any maximum of the density on a bond between two like atoms of a non-metal or metalloid to those atoms.", "Electrons between the atoms, as in an electride, count as an atom's unless the density has a maximum there."], "caution": "The crystal's structure or ground state is in some doubt; see the notes after the results.", "values": {"mean_charges_e": {"Sr": 1.24, "Ru": -1.03, "Rh": -1.11, "Si": -0.17}, "mean_basin_volumes_Å3": {"Sr": 26.1, "Ru": 20.6, "Rh": 20.4, "Si": 27.9}}, "structure": {"cell": {"a": 4.175, "c": 8.55}, "sites": [["Sr", "2g", 0, 0.5, 0.2993], ["Ru", "1a", 0, 0, 0], ["Rh", "1b", 0.5, 0.5, 0], ["Si", "2g", 0, 0.5, 0.8684]], "relaxed_in": "r²SCAN", "starting_structure": "a calculated one from the Open Quantum Materials Database"}, "ground_state": {"method": "r²SCAN", "program": "our DFT code", "energy_above_hull_meV_per_atom": 0, "magnetic_order": "ferromagnetic"}, "notes_on_the_results": {"notes": ["The remaining notes are on the crystal's structure and ground state.", "DFT often gives a metal weak moments that the real one lacks, so this one's may not be real."]}, "run_times": {"this_property": ["Our DFT code, r²SCAN single point with Bader charges (6 atoms, 576 k-points, spin-polarised): 84 s on 4 vCPUs (AMD EPYC)."]}}